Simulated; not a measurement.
{"formula": "SnBiSb", "space_group": "P3m1", "property": "Mössbauer parameters", "of": {"nucleus": "121Sb"}, "method": {"name": "r²SCAN+rVV10", "program": "dft", "known_error": "In our tests its isomer shifts missed 16 measured ones by 0.5 mm/s on average, and its quadrupole couplings missed 83 measured ones of various elements, three of them Sb's, by 10% in the median."}, "notes": ["The parameters are for atoms at rest. Velocities are for the γ ray of 37.13 keV. The coupling is eQVzz, for the ground level's tabulated quadrupole moment Q of −543 mb (Stone, IAEA, INDC(NDS)-0833, 2021).", "The isomer shift is against InSb, from the density at the nucleus by a straight line that is fitted to the measured shifts of 16 sites. In our tests that line put InSb itself at +0.47 mm/s, and not at zero. How well it ranks similar crystals hasn't been tested.", "Spin–orbit coupling is left out, which can move the gradients at and beside Sn, Bi and Sb. In our tests it moved some heavy elements' by next to nothing, and Bi's in Bi₂Se₃ by over half."], "values": {"sites": {"Sb": {"isomer_shift_mm_per_s": -2.04, "quadrupole_coupling_mm_per_s": -0.75, "Vzz_1e21_V_per_m2": 1.72, "asymmetry": 0, "Vzz_axis": "along c"}}}, "structure": {"cell": {"a": 4.386, "c": 5.442}, "sites": [["Sn", "1a", 0, 0, 0], ["Bi", "1b", "1/3", "2/3", 0.3418], ["Sb", "1c", "2/3", "1/3", 0.6934]], "relaxed_in": "r²SCAN+rVV10", "starting_structure": "a calculated one from the Alexandria database"}, "ground_state": {"method": "r²SCAN+rVV10", "program": "dft", "energy_above_hull_meV_per_atom": 64, "magnetic_order": "none"}, "notes_on_the_results": {"notes": ["By Löwdin's projections, Sb's valence shell holds 1.72 s and 3.25 p electrons, of which the p orbital along the axis of Vzz holds 1.08 electrons, and the two across it 1.09 each on average. These counts move charge from anions to cations, so they compare only between sites with like neighbours, and to about 0.03 electron. In our tests an imbalance of under 0.2 electron followed the gradient poorly. In a few test crystals an s electron was worth about −19 mm/s of shift, and a p electron +1."]}, "run_times": {"this_property": ["r²SCAN+rVV10 single point with electric field gradients, 2 runs (3 atoms): 11 s (4,500 k-points) and 28 s (12,348 k-points) on 16 vCPUs (AMD EPYC).", "r²SCAN+rVV10 single point (3 atoms, 2,250 k-points): 21 s on 4 vCPUs (AMD EPYC).", "Together these used 12 vCPU-minutes."]}}